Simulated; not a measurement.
{"formula": "Ca3NF3", "space_group": "Pm-3m", "property": "band gap under pressure", "method": {"name": "r²SCAN, from cells of slightly less and more volume with the shape and atoms relaxed, at 0 K", "program": "dft", "known_error": "In our tests of r²SCAN on nine mostly stiff crystals without moments, the gap's dE/d ln V was on average 1.0 eV from the measured one and its dE/dP 7 meV per GPa, though a soft crystal's error per GPa can be many times that."}, "notes": ["The remaining notes are on the crystal's structure and ground state.", "The gap in r²SCAN is typically 20 to 30% too narrow, by our tests."], "values": {"gap_slope_with_pressure_meV_per_GPa": 27.3, "gap_slope_with_log_volume_eV": -2.24, "least_direct_gap_slope_with_log_volume_eV": -2.24, "hydrostatic_bulk_modulus_GPa": 81.8}, "structure": {"cell": {"a": 4.78}, "sites": [["Ca", "3c", 0, 0.5, 0.5], ["N", "1b", 0.5, 0.5, 0.5], ["F", "3d", 0.5, 0, 0]], "relaxed_in": "r²SCAN", "starting_structure": "a calculated one, made by putting other elements into a structure from the Materials Project or the Crystallography Open Database and relaxing it with the learned potential PET-OMat"}, "ground_state": {"method": "r²SCAN", "program": "dft", "energy_above_hull_meV_per_atom": 33, "band_gap_eV": 2.58, "magnetic_order": "none"}, "notes_on_the_results": {"notes": ["With 2% less and more volume (steps of 0.02 in ln V), and the shape and atoms relaxed, the pressure changes by +1.71 and −1.56 GPa, which is a bulk modulus of 81.8 GPa.", "The r²SCAN gap changes by +44 meV when squeezed and by −45 meV when stretched, so dE/d ln V is −2.24 eV and dE/dP is 27.3 meV per GPa.", "The gap stays direct, so the least direct gap has nearly the same slope."]}, "run_times": {"this_property": ["r²SCAN relaxation in a fixed cell, 3 runs (7 atoms, 500 k-points, 1 step): 7 s each on 4 vCPUs (AMD EPYC), summing to 21 s.", "r²SCAN single point with band energies, 3 runs (7 atoms, 5×5×5 k-mesh, bands at 19 k-points): 5 s each on 4 vCPUs (AMD EPYC), summing to 15 s.", "Together these used 2.4 vCPU-minutes."]}}